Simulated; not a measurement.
{"formula": "BaScBi2", "space_group": "C2/m", "property": "electric field gradients and quadrupole couplings", "method": {"name": "r²SCAN+rVV10", "program": "dft", "known_error": "In our tests on 74 crystals, 83 quadrupole couplings of various elements lay typically 10% from the measured ones, and within 25% four times in five, though small ones can be far off."}, "notes": ["The gradients are for atoms at rest. Vzz is the tensor's principal value of largest size. A coupling is the size of eQVzz/h, for the isotope's tabulated quadrupole moment Q (Stone, IAEA, INDC(NDS)-0833, 2021, and for Bi arXiv:2503.19488). A site's number counts its element's sites in the structure's order. The gradients are calculated with harder PAW data than usual, which can change the gradients at elements other than Bi by about a tenth.", "Spin–orbit coupling is left out, which can move the gradients at and beside Bi. In our tests it moved some heavy elements' by next to nothing, and Bi's in Bi₂Se₃ by over half."], "caution": "Some of these results are doubtful; see the notes after them.", "structure": {"cell": {"a": 16.99, "b": 5.126, "c": 6.736, "beta": 103.26}, "sites": [["Ba", "4i", 0.1253, 0, 0.0885], ["Sc", "4i", 0.3481, 0, 0.4399], ["Bi", "4i", 0.2272, 0, 0.7029], ["Bi", "4i", 0.4959, 0, 0.2484]], "relaxed_in": "r²SCAN+rVV10", "starting_structure": "a calculated one from the Alexandria database"}, "values": {"sites": {"Ba": {"Vzz_1e21_V_per_m2": 2.6, "asymmetry": 0.4, "isotope": "137Ba", "quadrupole_coupling_size_MHz": 14.9, "highest_NQR_line_MHz": 7.62}, "Sc": {"Vzz_1e21_V_per_m2": 1.57, "asymmetry": 0.72, "isotope": "45Sc", "quadrupole_coupling_size_MHz": 8.34, "highest_NQR_line_MHz": 1.69}, "Bi1": {"Vzz_1e21_V_per_m2": 15.6, "asymmetry": 0.4, "Vzz_axis": "at 68° to its shortest bond (to Sc)", "isotope": "209Bi", "quadrupole_coupling_size_MHz": 159, "highest_NQR_line_MHz": 26.1}, "Bi2": {"Vzz_1e21_V_per_m2": 94.2, "asymmetry": 0.13, "Vzz_axis": "along c", "isotope": "209Bi", "quadrupole_coupling_size_MHz": 961, "highest_NQR_line_MHz": 160}}}, "ground_state": {"method": "r²SCAN+rVV10", "program": "dft", "energy_above_hull_meV_per_atom": 91, "magnetic_order": "none"}, "notes_on_the_results": {"notes": ["By Löwdin's projections, Bi1's p orbital along the axis of Vzz holds 1.30 electrons, and the two across it 1.33 each on average; Bi2's p orbital along the axis of Vzz holds 0.96 electrons, and the two across it 1.38 each on average. These counts move charge from anions to cations, so they compare only between sites with like neighbours, and to about 0.03 electron. In our tests such counts followed large changes of a gradient, but not always those of about 10%.", "At Ba and Sc, a coarser mesh of k-points may change the gradient by up to a quarter, or by 0.04 × 10²¹ V/m² where it is small."]}, "run_times": {"this_property": ["r²SCAN+rVV10 single point with electric field gradients, 2 runs (8 atoms, 800 eV cutoff): 62 s (768 k-points) and 1.9 min (1,500 k-points) on 16 vCPUs (AMD EPYC).", "r²SCAN+rVV10 single point (8 atoms, 360 k-points): 23 s on 16 vCPUs (AMD EPYC).", "Together these used 53 vCPU-minutes."]}}